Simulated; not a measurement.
{"what": "Modifying a surface, as before an etch: added H, on bare Pt(111)", "coverage": "18 H atoms in the cell, which is 22.5 per nm², or 3/2 for each (1×1) cell of the unreconstructed face", "series": "The coverage changes, through 1, 3, 4, 6, 9, 12, 18 and 24 in the cell.", "method": "Plane-wave PAW DFT in our DFT code, with a smooth cutoff centred on 570 eV, a shifted 4×4 mesh, a dipole correction, and Gaussian smearing of 0.2 eV, extrapolated to zero. Slabs and gases were relaxed in r²SCAN+rVV10. RPBE and rev-vdW-DF2 are single points on the r²SCAN+rVV10 structures and lattice, and of those only rev-vdW-DF2 has dispersion. The cell keeps the untreated lattice, so a modified layer can be strained. Energies have no zero-point, thermal or spin–orbit terms, and none is a barrier. Each slab's energy had a search for lower electronic states, spin-polarised ones included. Each gas is the lowest of a few shapes, in each functional's own lowest spin, which needn't be the measured ground state.", "starting_surface": "Pt₆₀, over 80.1 Å². The slab was cut from the bulk crystal, with 5 atomic layers. The lowest 2 are held at the bulk's places.", "search": "Basin hopping with short anneals, on the learned potentials PET-MAD-XS and PET-MAD-S (1.6), which have no spin, tried 23,848 structures, with the added atoms on the surface, in its bonds and beneath it. From the lowest, 400 more were tried on another learned potential. The lowest structures on like materials were also tried here, first on a learned potential. The surface's own atoms could move, but none was added or lost. A structure didn't count if a molecule had come off (but for a hydride that hydrogen bonds hold), if two like added atoms had bonded, if one lay among the held atoms, or if it stood over 6 Å above the starting top. DFT calculated 20 of them and relaxed 10, with PET-MAD-S choosing the optimiser's steps. The lowest in this cell needn't be the real surface's form, nor one that it can reach.", "known_errors": "This kind's check against measurements passed for structures, and missed for energies and levels. In r²SCAN+rVV10, 25 bond lengths of adatoms on metals, Si and Ge were off by a mean 1.3% (0.03 Å), and the commonest site was right in all 30 layers, though for I on Ni(100) the lowest structure was a rebuilt one, and not the measured overlayer. It overbound H, O, Cl and I on metals by a mean 12% of the bond to the free atom (0.41 eV in 14 cases, against a mark of 8%), and by 28% in the four with a halogen. On those 14, rev-vdW-DF2 erred by 12% and RPBE by 5%. They take the lowest calculated coverage, which can be below the measured one. In r²SCAN+rVV10, eight changes of a work function, ionisation energy or electron affinity were off by a mean 38% (0.51 eV, against a mark of 25%), and 11 of 12 measured signs were right. The largest error was 87% (2.6 eV), for O on diamond, where the search found a rebuilt layer that the real surface needn't have. Against nine measured enthalpies of reactions among main-group gases, the bare electronic energies were off by a mean 2% (0.16 eV) in r²SCAN+rVV10, 8% in RPBE, 5% in rev-vdW-DF2 and 2% in HSE06. Against four of tungsten's fluorides, which also lack spin–orbit coupling, r²SCAN+rVV10 overbound by a mean 7% (0.9 eV). Removal energies haven't been checked against measurements, and aren't etch rates. They can jump by several eV between coverages, with how well the hole heals. Of about 1,600 whose remaining atoms another calculation also reached, a fifth were over 10% lower with the rest in its lowest known form. RPBE's removal energies can be far below the others'. In one test each on Si, TiN and HfO₂, relaxing the slabs in RPBE at its own volume raised them by 1, 5 and 19% (up to 0.65 eV), which closed under a fifth of that difference. A second search, twice as hard and from another seed, ended over 0.05 eV a cell above or below the first in 3 of 78 plain overlayers, and in 33 of 76 rebuilt layers. Those 33 differed by a median 3% of the mean reaction energy (0.04 eV), and four by over 10%. On the same structures and one k-point, VASP differed from our DFT code by a mean 0.7% in both 173 reaction energies (0.01 eV) and 100 removal energies (0.03 eV). Lower structures can still have been missed. A rebuilt layer's shift of levels depends on the structure that its search ended in, which all the methods share. In 76 such layers a second search moved it by a mean 22% (0.24 eV) in r²SCAN+rVV10, and by up to 2 eV, with a change of sign. It moved 78 plain overlayers' shifts by a mean 4%, and seven of those by 0.05 to 0.5 eV.", "doubts": ["Some of these results are doubtful; see the notes after them."], "lowest_structure_in_r²SCAN+rVV10": "Back bonds broken in the cell: 8. Added atoms that lie beneath a neighbour: 3. Atoms other than H, N, O, S and halogens that lie over 1.2 Å from the starting places that they best match: 1 Pt (up to 4.8 Å; 1 lifted by over 1.5 Å, and at most 2.3). New bonds among the surface's own atoms: 2 Pt–Pt.", "reaction_energies_eV (negative is downhill)": [{"reaction": "1/2 H₂(g) → H(surface)", "mean_from_the_starting_surface": {"r²SCAN+rVV10": -0.38, "RPBE": -0.16, "rev-vdW-DF2": -0.28}, "methods_on_its_sign": "they agree", "mean_from_12_to_18_in_the_cell": {"r²SCAN+rVV10": -0.06, "RPBE": 0.12, "rev-vdW-DF2": 0.04}}, {"reaction": "H(g) → H(surface)", "mean_from_the_starting_surface": {"r²SCAN+rVV10": -2.71, "RPBE": -2.45, "rev-vdW-DF2": -2.71}, "methods_on_its_sign": "they agree"}], "taking_off_an_atom": {"about": "The energy to take one atom of the surface into the gas, alone or with ligands from within 5 Å. PET-MAD-S ranked up to 12 unlike atoms that have enough within that reach, mostly with only their own and the nearest others, and DFT relaxed what the easiest of those left behind. That had no further search, so each value is an upper bound on its reaction's energy in this cell. A lone atom was taken from a modified site. Bonds and moves are net changes, since a like atom can drop into the hole. Only these products were tried.", "from_this_surface": [{"leaves_as": "PtH₃(g)", "its_unpaired_electrons_in_r²SCAN+rVV10": 1, "energy_eV": {"r²SCAN+rVV10": 4.0, "RPBE": 2.72, "rev-vdW-DF2": 3.66}, "methods_on_the_sign": "they agree", "bonds_cut": {"Pt–Pt": 3, "Pt–H": 3}, "its_ligands": "It had 3 of its 3 ligands already.", "atoms_tried": 12, "largest_move_of_the_rest_Å": 0.19}], "from_the_starting_surface": [{"leaves_as": "Pt(g)", "its_unpaired_electrons_in_r²SCAN+rVV10": 2, "energy_eV": {"r²SCAN+rVV10": 7.4, "RPBE": 5.82, "rev-vdW-DF2": 7.03}, "methods_on_the_sign": "they agree", "bonds_cut": {"Pt–Pt": 9}, "atoms_tried": 1, "largest_move_of_the_rest_Å": 0.11, "doubts": ["Some of these results are doubtful; see the notes after them."], "notes_on_the_results": {"doubts": ["It's magnetic in r²SCAN+rVV10 (11.0 μB over all atoms) but hardly or not at all in RPBE, so that may be r²SCAN's known excess of magnetism."]}}]}, "the_modified_layer": {"about": "All in r²SCAN+rVV10, as means over each group. For the surface's own atoms, two numbers are the values before and after the modification. Bonds are judged by distance. A back bond joins two of the starting surface's atoms, other than H and terminal groups, and counts as broken once it's 25% longer or another atom has gone into it. ICOHP (more negative for a stronger covalent bond, and not a bond energy) and the bond order ICOBI come from our DFT code's own, still provisional projection, and compare only between bonds of the same elements. Bader's charges are left out where their basins are in doubt. Löwdin's depend on the projection, and show only trends.", "added_atoms": [{"atoms": "11 H, bonded to 1 Pt", "height_over_those_Å": 1.4, "Bader_charge_e": 0.01, "Löwdin_charge_e": -0.05, "H–Pt": {"length_Å": 1.549, "ICOHP_eV": -3.69, "ICOBI": 0.61}}, {"atoms": "3 H, bonded to 2 Pt", "height_over_those_Å": 0.5, "Bader_charge_e": 0.0, "Löwdin_charge_e": -0.1, "H–Pt": {"length_Å": 1.717, "ICOHP_eV": -2.28, "ICOBI": 0.31}}, {"atoms": "3 H, bonded to 2 Pt, with at least one of those over 0.6 Å above it", "height_over_those_Å": 0.49, "Bader_charge_e": -0.05, "Löwdin_charge_e": -0.13, "H–Pt": {"length_Å": 1.75, "range_Å": [1.63, 1.87], "ICOHP_eV": -2.26, "ICOBI": 0.31}}, {"atoms": "1 H, bonded to 3 Pt", "height_over_those_Å": 0.72, "Bader_charge_e": -0.01, "Löwdin_charge_e": -0.11, "H–Pt": {"length_Å": 1.819, "range_Å": [1.78, 1.84], "ICOHP_eV": -1.69, "ICOBI": 0.21}}], "lowest_and_highest_added_atom_over_the_starting_top_Å": [0.51, 3.4], "mean_distance_to_the_nearest_like_added_atom_Å": {"H": 2.08}, "the_surface's_atoms": [{"atoms": "3 Pt, bonded to 1 H of the added atoms", "rise_Å": 0.06, "Bader_charge_e": [-0.05, 0.01], "change_of_Löwdin_charge_e": 0.15, "size_of_the_Hirshfeld_moment_μB": [0.18, 0], "back_bonds_an_atom": {"before": 9.0, "kept": 9.0, "new": {"Pt": 0.7}}, "kept_back_bonds": {"to": "Pt", "length_Å": [2.782, 2.789], "ICOHP_eV": [-1.08, -1.01], "ICOBI": [0.184, 0.151]}}, {"atoms": "7 Pt, bonded to 2 H of the added atoms", "rise_Å": 0.09, "Bader_charge_e": [-0.05, 0.05], "change_of_Löwdin_charge_e": 0.21, "size_of_the_Hirshfeld_moment_μB": [0.18, 0], "back_bonds_an_atom": {"before": 9.0, "kept": 8.4, "broken": 0.6}, "kept_back_bonds": {"to": "Pt", "length_Å": [2.783, 2.796], "ICOHP_eV": [-1.08, -0.95], "ICOBI": [0.183, 0.144]}}, {"atoms": "1 Pt, bonded to 3 H of the added atoms", "rise_Å": 0.12, "Bader_charge_e": [-0.06, 0.07], "change_of_Löwdin_charge_e": 0.26, "size_of_the_Hirshfeld_moment_μB": [0.18, 0], "back_bonds_an_atom": {"before": 9.0, "kept": 8.0, "broken": 1.0}, "kept_back_bonds": {"to": "Pt", "length_Å": [2.783, 2.825], "ICOHP_eV": [-1.07, -0.86], "ICOBI": [0.181, 0.136]}}, {"atoms": "1 lifted Pt, bonded to 6 H of the added atoms", "rise_Å": 2.34, "Bader_charge_e": [-0.06, 0.22], "change_of_Löwdin_charge_e": 0.5, "size_of_the_Hirshfeld_moment_μB": [0.18, 0], "back_bonds_an_atom": {"before": 9.0, "kept": 1.0, "broken": 8.0, "new": {"Pt": 2.0}}, "kept_back_bonds": {"to": "Pt", "length_Å": [2.775, 2.817], "ICOHP_eV": [-1.17, -0.67], "ICOBI": [0.203, 0.109]}}], "broken_back_bonds_in_the_cell": 8, "the_cell's_net_and_summed_absolute_moments_μB": {"before": [14.55, 14.5]}}, "levels_eV": {"work_function_before_and_after": {"r²SCAN+rVV10": [5.79, 4.92], "RPBE": [5.5, 4.71], "rev-vdW-DF2": [5.93, 4.97]}, "its_change": {"r²SCAN+rVV10": -0.87, "RPBE": -0.79, "rev-vdW-DF2": -0.96}}, "other_structures": {"others_that_r²SCAN+rVV10_relaxed_to_within_0.01_to_0.2_eV_a_cell": 4, "some_with_other_sites_or_bonds (which needn't be the next lowest)": [{"r²SCAN+rVV10_energy_above_this_one_eV_a_cell": 0.48, "added_atoms": "12 H bonded to 1 Pt; 6 H bonded to 3 Pt, in an fcc hollow. Broken bonds of the surface's own: 0."}]}, "structure": {"about": "Relaxed in r²SCAN+rVV10, in Cartesian Å, and without its 36 deepest atoms.", "cell": [[9.615, 0.0, 0.0], [-4.807, 8.327, 0.0], [0.0, 0.0, 29.0]], "added": ["H 1.27 4.13 14.45", "H 2.97 5.17 14.43", "H 3.02 3.17 14.42", "H 1.46 5.64 12.76", "H 1.56 2.63 12.73", "H 4.15 4.22 12.73", "H -3.34 5.80 12.72", "H 6.09 2.58 12.69", "H -0.53 4.13 12.69", "H 1.64 0.03 12.68", "H -0.87 6.78 12.68", "H -0.64 1.32 12.66", "H 3.92 1.52 12.66", "H 4.11 7.06 12.65", "H -2.37 4.15 11.88", "H 0.02 8.32 11.69", "H 7.21 1.30 11.65", "H 2.38 7.08 11.56"], "others": ["Pt 2.41 4.16 13.39", "Pt -3.23 5.61 11.19", "Pt 6.35 2.71 11.17", "Pt -0.74 4.16 11.15", "Pt -0.80 6.92 11.14", "Pt 1.61 0.01 11.13", "Pt 1.58 5.62 11.13", "Pt -0.78 1.36 11.12", "Pt 4.01 1.39 11.12", "Pt 4.03 6.98 11.11", "Pt 1.60 2.75 11.11", "Pt 4.02 4.17 11.10", "Pt 0.82 6.96 8.85", "Pt 5.63 1.35 8.83", "Pt 5.62 4.16 8.82", "Pt 7.99 0.01 8.82", "Pt 8.00 2.78 8.81", "Pt -1.60 5.55 8.81", "Pt 0.80 4.18 8.80", "Pt 0.80 1.39 8.80", "Pt 3.21 5.56 8.80", "Pt 3.22 2.76 8.79", "Pt -1.59 8.32 8.79", "Pt -4.01 6.94 8.79"]}, "notes_on_the_results": {"doubts": ["Of the starting surface: It's magnetic in r²SCAN+rVV10 (14.5 μB over all atoms) but hardly or not at all in RPBE, so that may be r²SCAN's known excess of magnetism."]}, "run_times": ["r²SCAN+rVV10 relaxation of the starting surface in our DFT code, with other functionals' single points (60 atoms): 2,117 s on 16 vCPUs (AMD EPYC).", "r²SCAN+rVV10 relaxations of a gas in our DFT code, with other functionals' single points, 4 runs (1 to 4 atoms): 29 to 1,692 s each on 8 vCPUs (AMD EPYC).", "relaxations with the treatment undone, on the learned potential PET-MAD-S (1.6): 19 s on 32 vCPUs (Intel Xeon 6975P-C).", "r²SCAN+rVV10 relaxations of the surfaces that products leave behind, in our DFT code, with other functionals' single points, 2 runs (59 to 74 atoms): 1,021 to 1,170 s each on 32 vCPUs (AMD EPYC).", "basin hopping on the learned potentials PET-MAD-XS and PET-MAD-S (1.6), 2 runs (78 atoms): 1,771 to 3,796 s each on 16 vCPUs (AMD EPYC).", "random changes to structures, with no calculation, 2 runs: 8 to 9 s each on 4 vCPUs (AMD EPYC, Intel Xeon).", "relaxations with a learned potential, and not DFT, 3 runs (78 atoms): 2 to 20 s each on one shared H100.", "r²SCAN+rVV10 relaxations of a coverage's candidates in our DFT code, with other functionals' single points (78 atoms): 6,743 s on 32 vCPUs (AMD EPYC).", "a look for atoms to remove, on the learned potential PET-MAD-S (1.6): 38 s on 32 vCPUs (AMD EPYC 9755)."]}